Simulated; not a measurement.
{"formula": "Ba4NpS6", "space_group": "R-3c", "property": "relaxed structure and formation energy", "method": {"name": "r²SCAN+rVV10", "program": "dft", "known_error": "On compounds of Pa to Cm in our tests, with or without rVV10, it missed over 50 measured formation enthalpies by 0.07 to 0.08 eV per atom and 147 volumes by 2.2% on average."}, "notes": ["A learned potential took the relaxation's first steps, and DFT finished it. No distortion of lower symmetry was looked for, except any that an order of spins or orbitals brings, so the crystal may be unstable against one.", "The values with spin–orbit coupling rest on a further run, with no atom moved and the spins started along c. All the others leave it out. With Pa to Cm we haven't tested the coupling's effect on the formation energy against measurement, and it can differ much between functionals and between programs.", "The hull is built from a list of measured and predicted phases of these elements, in the same method. Most of those were relaxed by a learned potential and then loosely by DFT, which in a few left the potential's cell as it was.", "In our tests the cohesive energies of Th to Cm missed by up to 1 eV per atom.", "A label such as Ba1 counts that element's sites, in the structure's order.", "The formation energy is relative to bcc Ba, α-Np and orthorhombic S₈.", "Our list of phases has no other structure of this formula, so none was compared.", "A partly filled 5f shell has several states in r²SCAN, and a calculation can end in one that is up to 0.1 eV per atom above the lowest, with another gap and another ranking of the magnetic orders.", "The moments on neptunium are the spins alone, without the orbital moment, which opposes the spin and is usually as large or larger. The real moments on neptunium, and their order, may be quite different, or they may vanish.", "Neptunium has no stable isotope, so this crystal is radioactive.", "r²SCAN+rVV10 can choose the wrong magnetic order, or give one to a crystal that really has none."], "caution": "Some of these results are doubtful; see the notes after them.", "values": {"formation_energy_eV_per_atom": -2.325, "energy_above_hull_meV_per_atom": 0, "cohesive_energy_eV_per_atom": 5.26, "band_gap_eV": 1.32, "gap_is_direct": true, "least_direct_gap_eV": 1.32, "density_g_per_cm3": 5.0, "volume_Å3_per_atom": 29.57, "magnetic_order": "ferromagnetic", "kind_of_order_is_decided_in_this_method": false, "net_moment_μB_per_formula_unit": 3.0, "formation_energy_with_spin_orbit_eV_per_atom": -2.325, "band_gap_with_spin_orbit_eV": 1.26, "dimensions_of_bonding": 3, "is_polar": false, "nearest_neighbours_Å": {"Np–S": 2.7, "Ba–S": 3.12}, "neighbours": {"Ba1": "6 S at 3.12 Å [distorted BaS₆ trigonal prism]", "Ba2": "8 S at 3.25 to 3.42 Å", "Np": "6 S at 2.70 Å [NpS₆ octahedron]", "S": "1 Np at 2.70 Å and 5 Ba at 3.12 to 3.42 Å"}, "shortest_distances_of_other_pairs_Å": {"Ba–Np": 3.79}, "lowest_mixture_of_other_formulas": [{"formula": "BaS", "space_group": "Fm-3m", "share_of_atoms": 0.545, "formation_energy_eV_per_atom": -2.448, "structure_is_from": "the Materials Project"}, {"formula": "BaNpS3", "space_group": "Pnma", "share_of_atoms": 0.455, "formation_energy_eV_per_atom": -2.157, "structure_is_by_analogy": true}], "energy_above_that_mixture_meV_per_atom": -9}, "structure": {"cell": {"a": 12.196, "c": 15.15}, "sites": [["Ba", "6a", 0, 0, 0.25], ["Ba", "18e", 0.3714, 0, 0.25], ["Np", "6b", 0, 0, 0], ["S", "36f", 0.0274, 0.1923, 0.3964]], "relaxed_in": "r²SCAN+rVV10", "before_relaxation": {"source": "a guess, made by putting other elements into another crystal's structure, and relaxing or resizing it with learned potentials", "space_group": "R-3c", "cell": {"a": 12.317, "c": 15.237}, "sites": [["Ba", "6a", 0, 0, 0.25], ["Ba", "18e", 0.3712, 0, 0.25], ["Np", "6b", 0, 0, 0], ["S", "36f", 0.0272, 0.1908, 0.3964]]}}, "notes_on_the_results": {"notes": ["Another state ties with parallel spins, which are shown by convention.", "Through its 6 S, Ba1 shares faces with 2 Np, edges with 9 Ba, and corners with 6 Ba (Ba–S–Ba 165°). Through its 8 S, Ba2 shares faces with 4 Ba and 2 Np, edges with 7 Ba, and corners with 6 Ba and 2 Np. Through its 6 S, Np shares faces with 8 Ba, and corners with 6 Ba.", "The relaxed crystal is itself among the listed phases, one built by analogy with a form of Ba₄USe₆.", "The magnetic order is undecided, since the lowest states are too close to rank with confidence.", "The magnetic order is in doubt, since the runs that ranked the orders may have filled the orbitals differently.", "The band gap is direct, at Γ. Both edges of the gap belong to the majority spin. r²SCAN puts the filled 5f levels of neptunium too high and the empty ones too low, so the real gap may be much wider than r²SCAN's."]}, "run_times": {"relaxation_and_ground_state": ["The learned potential PET-OMat, first guess at the structure, which DFT may not use (22 atoms): 8 s on 4 vCPUs (AMD EPYC).", "r²SCAN+rVV10 single point, 9 runs (spin-polarised): from 14 s (22 atoms, 3×3×3 k-mesh, light settings) to 14 min (44 atoms, 36 k-points) on 16 vCPUs, summing to 36 min.", "r²SCAN+rVV10 single point, 2 runs (22 atoms, light settings): 21 s (3×3×3 k-mesh) and 42 s (16 k-points, spin-polarised) on 4 vCPUs (AMD EPYC).", "r²SCAN+rVV10 single point, 2 runs (44 atoms, 36 k-points, spin-polarised): 5.6 to 5.8 min each on 32 vCPUs (Intel Xeon).", "r²SCAN+rVV10 relaxation, 2 runs (spin-polarised): 2.7 min (44 atoms, 12 k-points, 2 steps) and 3.7 min (22 atoms, 3×3×3 k-mesh, 5 steps) on 16 vCPUs.", "r²SCAN+rVV10 relaxation (44 atoms, 12 k-points, spin-polarised, 2 steps): 6.5 min on 32 vCPUs (Intel Xeon).", "r²SCAN+rVV10 single point with band energies, 3 runs (22 atoms, spin-polarised): from 2.6 min (3×3×3 k-mesh, bands at 10 k-points) to 5.0 min (54 k-points, bands at 28 k-points) on 16 vCPUs (Intel Xeon), summing to 12 min.", "r²SCAN+rVV10+SOC single point with band energies (22 atoms, 3×3×3 k-mesh, bands at 10 k-points): 15 min on 16 vCPUs (Intel Xeon).", "Together these used 28 vCPU-hours."]}}